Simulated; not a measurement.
{"material": "amorphous Sn₆₁Ga₂₂Zn₁₇ oxide", "family": "amorphous oxide semiconductors", "design": {"base": "Sn", "second": "Ga", "second_percent": 22, "third": "Zn", "third_percent": 17, "fourth": null, "fourth_percent": 0}, "nominal_atomic_percent": {"Ga": 8.09, "O": 63.24, "Sn": 22.43, "Zn": 6.25}, "method": "One cell of this glass, which learned potentials quenched from the melt and DFT then relaxed. One cell's values scatter about the glass's. Springs kept the hot anions from pairing. So fast a quench leaves more disorder than a real glass has, and the composition may really crystallise or unmix. VASP then calculated the cells in r²SCAN+rVV10 at one k-point, without spin. A cell counts as relaxed if no force is over 0.15 eV/Å. A learned potential proposes how the ions follow a strain or a field, and directions in which it slides are pinned. That can leave one cell's modulus a fifth too high. The moduli are Voigt's averages, an upper bound. Neighbours are counted within 1.32 times the cation's usual distance to its three nearest anions, and their means are over the cations. The mean bond length averages each kind of bond's median. The formation energy is from the elements' crystals and molecules, whose runs had their own cutoff and k-meshes, with no correction. The electrons' responses are plain r²SCAN's. ε∞ is from our DFT code, by perturbation theory on a 3×3×3 mesh, with the cells as VASP had relaxed them. The ions' part of κ is VASP's, with Born charges from a finite field at one k-point. The spectrum is VASP's, of independent electrons on a 3×3×3 mesh, with the empty bands raised by HSE06's shift. Tauc's line is fitted where α is 30,000 to 200,000 per cm, and no gap is given where it ends well below the cells' lowest transitions. The index is at 633 nm, from our DFT code's ε∞, with that spectrum's dispersion.", "check_against_measurements": {"summary": "Against measurements on dense films and bulk glasses of oxides and oxynitrides, this method's mean error, and its root-mean-square error in a change, were: density 1% low and 5% (45 cases); Young's modulus 18% low and 21% (29 cases); index 1% high and 3% (34 cases); dielectric constant κ 3% low and 37% (76 cases); Tauc gap 13% low and 23% (31 cases, and 1 with no value). Over amorphous materials of all sorts, they were 1% high and 2% for 50 bond lengths, and 1% high and 13% for 53 coordination numbers. No formation energy or thermal conductivity was compared. Those cases had ε∞ from VASP's finite field at one k-point, so the index and κ with our DFT code's ε∞ haven't been compared with measurements.", "properties": {"density": {"bar": "met", "least_change_taken_as_resolved": "12%"}, "Young's modulus": {"bar": "missed, with an error in a change of 21% (23% among films), against a bar of 11% and 64% for predicting no change", "least_change_taken_as_resolved": "26%"}, "refractive index": {"bar": "missed, with an error in a change of 4.1% among films, against a bar of 3.5% and 19% for predicting no change", "least_change_taken_as_resolved": "7%"}, "dielectric constant κ": {"bar": "missed, with an error in a change of 37% (45% among films), against a bar of 15% and 90% for predicting no change", "least_change_taken_as_resolved": "57%"}, "mean bond length": {"bar": "missed, with an error in a change of 2.7% among films, against a bar of 2% and 22% for predicting no change", "least_change_taken_as_resolved": "4%"}, "mean coordination number": {"bar": "missed, with an error in a change of 13% (15% among films), against a bar of 10% and 69% for predicting no change", "least_change_taken_as_resolved": "17%"}}}, "atoms_in_the_cell": {"Ga": 8, "O": 62, "Sn": 22, "Zn": 6}, "density_g_per_cm3": 6.38, "youngs_modulus_gpa": 145.355, "mean_coordination": 5.389, "mean_bond_length_angstrom": 2.029, "formation_energy_ev_per_atom": -1.796, "static_dielectric_constant": 14.287, "refractive_index": 2.115, "bulk_modulus_gpa": 130.727, "shear_modulus_gpa": 55.281, "electronic_dielectric_constant": 4.264, "hse06_gap_between_levels_at_gamma_ev": 2.344, "failures": [], "structure_from_the_learned_potential": {"cubic_cell_side_angstrom": 10.591, "positions_angstrom": {"Ga": [[8.086, 0.199, 0.666], [1.9, 8.999, 7.613], [6.583, 7.31, 7.587], [3.027, 2.922, 7.331], [1.248, 4.59, 9.725], [9.93, 8.009, 2.17], [10.281, 5.518, 5.222], [4.336, 8.003, 9.944]], "O": [[0.129, 8.58, 8.423], [0.028, 5.009, 7.047], [1.612, 7.218, 6.701], [7.04, 6.533, 1.04], [3.956, 9.882, 9.725], [7.841, 3.843, 2.502], [10.392, 4.524, 1.685], [6.027, 7.729, 3.651], [9.601, 7.181, 5.843], [3.536, 0.21, 1.704], [4.257, 2.828, 0.89], [6.702, 1.15, 1.781], [9.251, 9.783, 1.863], [2.379, 4.636, 0.552], [1.704, 0.882, 3.533], [5.394, 3.364, 8.326], [8.624, 1.864, 10.525], [4.698, 2.223, 3.288], [1.023, 6.029, 4.144], [8.607, 9.735, 9.789], [6.821, 9.328, 1.044], [9.753, 1.722, 2.424], [0.568, 6.2, 9.377], [9.324, 3.953, 5.276], [0.558, 8.938, 3.344], [3.506, 1.658, 5.91], [7.402, 1.739, 4.644], [7.207, 6.094, 6.095], [6.428, 3.846, 0.052], [2.981, 7.614, 8.746], [1.572, 1.882, 0.733], [3.05, 8.75, 4.045], [7.99, 3.726, 7.885], [8.194, 6.986, 8.545], [8.92, 6.874, 3.278], [3.915, 9.443, 6.88], [6.154, 0.845, 6.743], [1.355, 0.086, 8.49], [5.49, 3.687, 5.357], [4.322, 8.398, 1.399], [5.254, 5.95, 7.915], [6.269, 0.776, 9.503], [4.22, 6.66, 5.548], [4.547, 6.201, 0.092], [2.883, 4.45, 8.633], [3.503, 1.657, 8.696], [5.443, 4.797, 2.884], [5.333, 10.31, 4.121], [1.227, 2.483, 6.825], [10.101, 1.312, 5.025], [1.24, 7.272, 1.62], [9.449, 7.314, 0.538], [3.41, 6.228, 2.91], [2.441, 3.77, 3.353], [1.202, 9.739, 5.999], [8.602, 9.64, 4.704], [6.541, 8.567, 6.199], [3.08, 4.467, 6.162], [0.079, 3.264, 9.323], [6.012, 8.281, 9.131], [1.5, 9.536, 0.498], [9.067, 1.281, 7.599]], "Sn": [[8.861, 2.776, 3.81], [6.061, 3.08, 1.93], [10.032, 0.01, 3.491], [4.739, 8.599, 5.132], [5.425, 10.197, 2.087], [2.384, 0.521, 10.106], [7.172, 2.48, 9.281], [6.357, 4.511, 6.928], [2.848, 2.09, 2.305], [3.235, 6.173, 7.303], [7.717, 7.987, 10.327], [9.964, 3.104, 7.409], [3.972, 4.86, 4.36], [1.577, 1.001, 5.525], [5.278, 6.622, 2.013], [4.403, 4.285, 10.066], [1.575, 5.366, 2.271], [2.396, 8.943, 2.189], [7.858, 7.718, 4.784], [5.403, 1.598, 5.048], [4.906, 0.175, 8.171], [10.101, 6.818, 7.799]], "Zn": [[8.154, 0.468, 6.029], [9.953, 10.417, 8.594], [10.24, 2.721, 0.715], [8.631, 5.52, 1.717], [1.383, 7.951, 4.899], [0.668, 7.899, 10.305]]}}, "structure_relaxed_by_dft": {"cubic_cell_side_angstrom": 10.583, "positions_angstrom": {"Ga": [[8.074, 0.196, 0.662], [1.907, 8.993, 7.611], [6.574, 7.303, 7.579], [3.022, 2.917, 7.32], [1.249, 4.579, 9.723], [9.929, 7.989, 2.17], [10.26, 5.526, 5.207], [4.33, 7.998, 9.956]], "O": [[0.127, 8.578, 8.413], [0.029, 5.011, 7.036], [1.607, 7.204, 6.697], [7.031, 6.522, 1.038], [3.95, 9.877, 9.727], [7.83, 3.844, 2.499], [10.387, 4.515, 1.7], [6.026, 7.716, 3.652], [9.588, 7.193, 5.842], [3.534, 0.21, 1.711], [4.26, 2.809, 0.869], [6.7, 1.142, 1.788], [9.238, 9.771, 1.858], [2.385, 4.628, 0.565], [1.701, 0.898, 3.524], [5.394, 3.352, 8.308], [8.621, 1.863, 10.518], [4.698, 2.212, 3.278], [1.032, 6.025, 4.142], [8.586, 9.721, 9.766], [6.808, 9.303, 1.047], [9.744, 1.718, 2.422], [0.558, 6.188, 9.376], [9.316, 3.945, 5.274], [0.56, 8.94, 3.344], [3.505, 1.648, 5.898], [7.391, 1.746, 4.638], [7.203, 6.087, 6.073], [6.436, 3.839, 0.042], [2.969, 7.607, 8.755], [1.57, 1.891, 0.73], [3.051, 8.754, 4.044], [7.995, 3.744, 7.878], [8.183, 6.961, 8.541], [8.921, 6.85, 3.289], [3.919, 9.428, 6.889], [6.149, 0.848, 6.742], [1.352, 0.1, 8.479], [5.482, 3.688, 5.35], [4.308, 8.387, 1.4], [5.245, 5.94, 7.908], [6.262, 0.78, 9.515], [4.218, 6.661, 5.555], [4.548, 6.185, 0.094], [2.883, 4.447, 8.63], [3.51, 1.658, 8.687], [5.422, 4.78, 2.87], [5.335, 10.3, 4.12], [1.222, 2.486, 6.81], [10.09, 1.307, 5.029], [1.245, 7.272, 1.617], [9.443, 7.299, 0.531], [3.408, 6.241, 2.919], [2.449, 3.773, 3.352], [1.21, 9.728, 5.988], [8.58, 9.634, 4.691], [6.541, 8.572, 6.199], [3.072, 4.465, 6.154], [0.078, 3.251, 9.307], [6.002, 8.285, 9.12], [1.493, 9.542, 0.495], [9.034, 1.292, 7.604]], "Sn": [[8.852, 2.779, 3.801], [6.061, 3.071, 1.92], [10.011, 0.008, 3.489], [4.735, 8.597, 5.134], [5.421, 10.184, 2.09], [2.385, 0.532, 10.096], [7.183, 2.474, 9.259], [6.356, 4.509, 6.917], [2.85, 2.097, 2.3], [3.223, 6.164, 7.306], [7.709, 7.974, 10.318], [9.955, 3.106, 7.394], [3.964, 4.867, 4.36], [1.571, 1.001, 5.515], [5.274, 6.612, 2.016], [4.416, 4.274, 10.047], [1.579, 5.367, 2.271], [2.389, 8.947, 2.189], [7.848, 7.714, 4.777], [5.398, 1.601, 5.044], [4.916, 0.166, 8.178], [10.09, 6.813, 7.796]], "Zn": [[8.13, 0.464, 6.033], [9.945, 10.415, 8.589], [10.235, 2.716, 0.715], [8.626, 5.511, 1.702], [1.387, 7.94, 4.893], [0.684, 7.898, 10.287]]}}, "run_times": ["r²SCAN response to a field in our DFT code, 4 runs (98 atoms): 26 to 28 s each on one H100."]}